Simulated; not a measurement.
{"material": "amorphous Ta₃₃Ti₂₈Te₃₉ oxide", "family": "optical oxide films and glasses", "design": {"base": "Ta", "second": "Ti", "second_percent": 28, "third": "Te", "third_percent": 39, "fourth": null, "fourth_percent": 0}, "nominal_atomic_percent": {"O": 68.4, "Ta": 10.43, "Te": 12.32, "Ti": 8.85}, "method": "One cell of this glass, which learned potentials quenched from the melt and DFT then relaxed. One cell's values scatter about the glass's. Springs kept the hot anions from pairing. So fast a quench leaves more disorder than a real glass has, and the composition may really crystallise or unmix. VASP then calculated the cells in r²SCAN+rVV10 at one k-point, without spin. A cell counts as relaxed if no force is over 0.15 eV/Å. A learned potential proposes how the ions follow a strain or a field, and directions in which it slides are pinned. That can leave one cell's modulus a fifth too high. The moduli are Voigt's averages, an upper bound. Neighbours are counted within 1.32 times the cation's usual distance to its three nearest anions, and their means are over the cations. The mean bond length averages each kind of bond's median. The formation energy is from the elements' crystals and molecules, whose runs had their own cutoff and k-meshes, with no correction. The electrons' responses are plain r²SCAN's. The spectrum is of independent electrons on a finer mesh, with the empty bands raised by HSE06's shift. Tauc's line is fitted where α is 30,000 to 200,000 per cm, and no gap is given where it ends well below the cells' lowest transitions. The index is at 633 nm, from ε∞ in a finite field, with that spectrum's dispersion.", "check_against_measurements": {"summary": "Against measurements on dense films and bulk glasses of oxides and oxynitrides, this method's mean error, and its root-mean-square error in a change, were: density 1% low and 5% (45 cases); Young's modulus 18% low and 21% (29 cases); index 1% high and 3% (34 cases); dielectric constant κ 3% low and 37% (76 cases); Tauc gap 13% low and 23% (31 cases, and 1 with no value). Over amorphous materials of all sorts, they were 1% high and 2% for 50 bond lengths, and 1% high and 13% for 53 coordination numbers. No formation energy or thermal conductivity was compared.", "properties": {"density": {"bar": "met", "least_change_taken_as_resolved": "12%"}, "Young's modulus": {"bar": "missed, with an error in a change of 21% (23% among films), against a bar of 11% and 64% for predicting no change", "least_change_taken_as_resolved": "26%"}, "refractive index": {"bar": "missed, with an error in a change of 4.1% among films, against a bar of 3.5% and 19% for predicting no change", "least_change_taken_as_resolved": "7%"}, "dielectric constant κ": {"bar": "missed, with an error in a change of 37% (45% among films), against a bar of 15% and 90% for predicting no change", "least_change_taken_as_resolved": "57%"}, "Tauc gap": {"bar": "missed, with an error in a change of 23%, against a bar of 9% and 39% for predicting no change", "least_change_taken_as_resolved": "26%"}, "mean bond length": {"bar": "missed, with an error in a change of 2.7% among films, against a bar of 2% and 22% for predicting no change", "least_change_taken_as_resolved": "4%"}, "mean coordination number": {"bar": "missed, with an error in a change of 13% (15% among films), against a bar of 10% and 69% for predicting no change", "least_change_taken_as_resolved": "17%"}}}, "atoms_in_the_cell": {"O": 67, "Ta": 10, "Te": 12, "Ti": 9}, "density_g_per_cm3": 5.635, "youngs_modulus_gpa": 71.108, "mean_coordination": 4.871, "mean_bond_length_angstrom": 1.938, "formation_energy_ev_per_atom": -2.396, "static_dielectric_constant": 22.219, "refractive_index": 2.155, "tauc_gap_ev": 3.873, "bulk_modulus_gpa": 43.014, "shear_modulus_gpa": 29.036, "electronic_dielectric_constant": 4.411, "hse06_gap_between_levels_at_gamma_ev": 3.953, "failures": [], "structure_from_the_learned_potential": {"cubic_cell_side_angstrom": 11.248, "positions_angstrom": {"O": [[4.021, 5.077, 8.11], [2.082, 1.303, 4.872], [7.322, 8.301, 5.312], [7.586, 10.562, 9.855], [9.88, 3.132, 1.141], [10.136, 5.733, 7.027], [4.26, 8.529, 3.103], [2.706, 3.639, 5.965], [8.087, 9.826, 1.268], [4.695, 2.495, 4.643], [1.92, 9.479, 2.335], [4.641, 0.147, 5.456], [1.034, 4.104, 8.558], [6.167, 9.783, 7.055], [0.827, 10.536, 7.109], [9.132, 0.764, 2.545], [7.163, 3.591, 6.023], [1.094, 6.373, 9.985], [5.814, 2.096, 2.097], [6.072, 10.51, 2.975], [3.288, 7.079, 9.204], [0.89, 7.6, 4.268], [8.536, 9.751, 7.621], [0.608, 0.231, 2.874], [2.672, 9.712, 4.868], [3.28, 6.294, 4.189], [7.112, 7.673, 2.792], [2.969, 3.071, 10.184], [0.279, 8.436, 0.394], [2.473, 3.762, 3.425], [5.548, 9.674, 0.42], [10.167, 0.808, 7.809], [10.183, 9.305, 2.771], [8.387, 7.271, 8.687], [4.994, 4.658, 2.653], [3.674, 0.533, 2.835], [7.169, 1.213, 4.455], [5.578, 4.347, 0.154], [1.237, 2.241, 0.974], [9.505, 6.819, 4.451], [5.098, 5.093, 5.62], [3.573, 9.564, 7.443], [7.222, 6.585, 10.962], [10.52, 8.476, 6.428], [6.605, 4.932, 8.402], [4.743, 2.585, 7.512], [5.14, 7.032, 1.127], [10.831, 11.239, 0.587], [0.252, 2.635, 6.299], [5.37, 0.424, 8.801], [7.549, 1.169, 7.121], [5.024, 1.793, 10.893], [9.427, 5.277, 9.787], [0.222, 2.051, 9.808], [2.072, 6.759, 1.652], [2.738, 1.076, 7.668], [7.731, 6.307, 6.558], [1.421, 6.561, 6.948], [5.695, 7.543, 7.977], [8.573, 4.373, 3.371], [9.224, 3.443, 7.979], [0.339, 5.011, 4.845], [11.071, 2.651, 3.431], [2.902, 0.136, 9.907], [9.273, 5.97, 1.212], [9.701, 10.981, 5.147], [1.45, 9.092, 9.38]], "Ta": [[5.442, 0.961, 3.577], [7.394, 8.13, 7.27], [2.442, 7.669, 3.173], [10.843, 2.56, 8.014], [10.854, 1.518, 1.747], [2.207, 10.445, 8.356], [10.185, 10.343, 6.772], [11.124, 6.794, 5.689], [3.48, 1.95, 6.093], [1.094, 3.335, 4.653]], "Te": [[4.424, 9.495, 5.738], [1.959, 7.836, 10.855], [8.276, 2.147, 5.671], [6.891, 10.994, 0.307], [7.642, 6.548, 4.496], [1.169, 3.457, 10.667], [8.632, 10.313, 3.209], [4.471, 3.004, 1.019], [6.409, 5.678, 1.403], [10.088, 4.652, 2.365], [9.093, 6.885, 10.712], [5.105, 6.222, 9.237]], "Ti": [[5.69, 8.663, 2.084], [5.635, 4.146, 7.019], [2.066, 5.738, 8.365], [8.72, 5.329, 8.007], [0.208, 9.828, 1.587], [6.907, 11.074, 8.145], [3.978, 4.633, 4.176], [3.976, 1.492, 9.335], [2.24, 11.057, 3.614]]}}, "structure_relaxed_by_dft": {"cubic_cell_side_angstrom": 11.259, "positions_angstrom": {"O": [[4.038, 5.078, 8.093], [2.079, 1.314, 4.892], [7.317, 8.322, 5.316], [7.539, 10.477, 9.861], [9.944, 3.152, 1.123], [10.135, 5.738, 7.015], [4.266, 8.518, 3.15], [2.722, 3.646, 5.958], [8.098, 9.87, 1.249], [4.707, 2.492, 4.645], [1.94, 9.479, 2.372], [4.653, 0.141, 5.477], [0.993, 4.143, 8.555], [6.15, 9.793, 7.076], [0.803, 10.57, 7.204], [9.164, 0.756, 2.527], [7.181, 3.587, 5.99], [1.131, 6.362, 10.007], [5.816, 2.086, 2.098], [6.059, 10.51, 2.975], [3.308, 7.073, 9.199], [0.902, 7.623, 4.287], [8.522, 9.769, 7.613], [0.627, 0.239, 2.855], [2.672, 9.724, 4.908], [3.29, 6.286, 4.209], [7.144, 7.74, 2.808], [2.924, 3.089, 10.122], [0.327, 8.44, 0.385], [2.503, 3.739, 3.414], [5.555, 9.634, 0.431], [10.12, 0.85, 7.768], [10.199, 9.311, 2.736], [8.367, 7.276, 8.691], [5.006, 4.617, 2.65], [3.666, 0.537, 2.871], [7.179, 1.197, 4.467], [5.641, 4.341, 0.187], [1.256, 2.206, 0.924], [9.519, 6.85, 4.46], [5.125, 5.096, 5.62], [3.571, 9.572, 7.462], [7.227, 6.578, 10.994], [10.555, 8.485, 6.45], [6.62, 4.941, 8.391], [4.751, 2.591, 7.522], [5.129, 7.007, 1.181], [10.857, 11.23, 0.581], [0.242, 2.685, 6.302], [5.355, 0.426, 8.846], [7.485, 1.185, 7.131], [5.003, 1.841, 10.912], [9.431, 5.313, 9.79], [0.183, 2.084, 9.795], [2.055, 6.742, 1.671], [2.778, 1.039, 7.661], [7.729, 6.324, 6.55], [1.427, 6.569, 6.955], [5.677, 7.542, 7.983], [8.618, 4.389, 3.33], [9.167, 3.458, 7.967], [0.368, 5.031, 4.838], [11.113, 2.654, 3.405], [2.852, 0.193, 9.95], [9.336, 5.982, 1.172], [9.738, 10.97, 5.142], [1.512, 9.058, 9.408]], "Ta": [[5.449, 0.95, 3.591], [7.378, 8.148, 7.282], [2.446, 7.661, 3.182], [10.807, 2.601, 8.008], [10.88, 1.521, 1.733], [2.215, 10.461, 8.401], [10.183, 10.348, 6.786], [11.142, 6.795, 5.697], [3.507, 1.948, 6.104], [1.108, 3.336, 4.65]], "Te": [[4.41, 9.506, 5.767], [1.995, 7.82, 10.871], [8.268, 2.121, 5.697], [6.863, 10.97, 0.283], [7.665, 6.586, 4.509], [1.152, 3.453, 10.678], [8.656, 10.321, 3.17], [4.499, 3.036, 1.057], [6.424, 5.682, 1.412], [10.129, 4.673, 2.343], [9.081, 6.906, 10.721], [5.09, 6.221, 9.228]], "Ti": [[5.69, 8.661, 2.116], [5.666, 4.142, 7.012], [2.061, 5.729, 8.364], [8.712, 5.349, 8.009], [0.236, 9.832, 1.578], [6.872, 11.084, 8.171], [3.982, 4.626, 4.192], [3.946, 1.528, 9.369], [2.232, 11.07, 3.645]]}}, "run_times": ["melt and quench on the learned potential PET-MAD-S 1.6 (with VASP's single points, to correct its pressure), 6 runs (98 to 102 atoms): 5,882 to 12,008 s each on 4 vCPUs (AMD EPYC).", "r²SCAN+rVV10 relaxation in VASP, 6 runs (98 to 102 atoms): 475 to 2,236 s each on 16 vCPUs (AMD EPYC, Intel Xeon).", "r²SCAN response to a field in VASP, 4 runs (98 atoms): 1,284 to 3,488 s each on 16 vCPUs (AMD EPYC, Intel Xeon).", "r²SCAN+rVV10 force constants in VASP, 4 runs (98 atoms): 560 to 815 s each on 16 vCPUs (AMD EPYC).", "r²SCAN+rVV10 elastic constants in VASP, 6 runs (98 to 102 atoms): 814 to 1,244 s each on 16 vCPUs (AMD EPYC, Intel Xeon).", "HSE06 levels in VASP, 4 runs (98 atoms): 233 to 327 s each on 16 vCPUs (AMD EPYC, Intel Xeon).", "r²SCAN optical spectrum in VASP, 4 runs (98 atoms): 548 to 748 s each on 16 vCPUs (AMD EPYC, Intel Xeon)."]}